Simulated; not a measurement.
{"formula": "Li2Ti6O13", "space_group": "C2/m", "property": "point defect", "of": {"defect": "C on O's site", "site": ["O", "4i", 0.2958, 0, 0.5725]}, "method": {"name": "r²SCAN supercell at one k-point, searched from several starting structures in PBEsol, relaxed in VASP, given its energies by single points in our DFT code, corrected for its size, and set against HSE06's band edges", "program": "VASP 6.6.1 for the supercells' structures, with our DFT code for their energies, our DFT code for the band edges and the permittivity, and pydefect 0.10.1 for the correction", "known_error": "Twenty-four acceptors' levels were 0.26 eV from measured ones on average, and mostly too deep; formation energies were 0.5 eV off for Schottky and Frenkel pairs, nearly all in halides, and a like calculation of neutral oxygen vacancies was 0.8 eV off. All those tests but the oxygen vacancies' had VASP's energies for the supercells, and not our DFT code's. The cells weren't relaxed again in our DFT code, which would usually change the energies only slightly."}, "notes": ["No charge more positive than +4 was calculated, though it may reach one, so a level may be missing, and the formation energy too high. Only the nearest neighbours are listed, so longer bonds may be left out. In such a compound of Ti, HSE06's gap may be too wide as well as too narrow, and the levels' depths err with it. The edges' error also passes into the formation energies of charged states, and of those with a shallow or localised carrier.", "The remaining notes are on the crystal's structure and ground state.", "In a wide-gap oxide of Ti, V, Nb, Ta, Mo or W, the gap in r²SCAN is typically 0 to 15% below the measured edge of absorption, by our tests."], "caution": "Some of these results are doubtful; see the notes after them.", "structure": {"cell": {"a": 15.377, "b": 3.743, "c": 9.163, "beta": 99.5}, "sites": [["Li", "4i", 0.049, 0, 0.7527], ["Ti", "4i", 0.115, 0, 0.0939], ["Ti", "4i", 0.167, 0, 0.4354], ["Ti", "4i", 0.2295, 0, 0.7711], ["O", "2a", 0, 0, 0], ["O", "4i", 0.0736, 0, 0.2879], ["O", "4i", 0.1292, 0, 0.6129], ["O", "4i", 0.1584, 0, 0.9049], ["O", "4i", 0.2389, 0, 0.2432], ["O", "4i", 0.2958, 0, 0.5725], ["O", "4i", 0.3531, 0, 0.8878]], "relaxed_in": "r²SCAN", "starting_structure": "a measured one from the Crystallography Open Database"}, "values": {"host_band_gap_eV": 4.63, "stable_charges": [4, -2], "further_charges_may_be_stable": true, "transition_levels": [{"charges": "+4/-2", "above_valence_band_eV": 3.19, "below_conduction_band_eV": 1.44}], "formation_energy_with_fermi_level_at_valence_band_top_eV": {"+4": -8.68, "+3": -4.88, "+2": -1.69, "+1": 1.67, "0": 4.78, "-1": 7.82, "-2": 10.43}, "formation_energy_with_fermi_level_in_mid_gap_eV": null, "growth_for_these_energies": {"favours_the_defect": "most", "chemical_potentials_from_elements_at_0_K_eV": {"C": 0.0, "O": -3.68}, "in_equilibrium_with": ["the phases into which the crystal would decompose, in its place", "elemental C", "solid TiO₂ from the Materials Project", "solid Li₂TiO₃ from the Materials Project", "solid Li₅Ti₇O₁₆ (structure by analogy)"]}}, "ground_state": {"method": "r²SCAN", "program": "our DFT code", "energy_above_hull_meV_per_atom": 27, "magnetic_order": "none"}, "notes_on_the_results": {"notes": ["Charges from +4 to −2 were calculated, in a supercell of 63 atoms whose images lie 9.5 Å apart. There, at one mean-value k-point, away from Γ, VASP relaxed 28 defect structures with PBEsol, and then, with r²SCAN, the best at each charge that the defect held. A relaxation stops, often at its first step in the second functional, once it is predicted to gain under 4 meV more in the first or 8 meV in the second, and that gain is counted. One that runs out of steps may have up to 50 meV left. The size correction (after Kumagai and Oba) uses a static permittivity of 15 to 43 by axis. Of three sites it is on the one that is lowest at a charge of −2, by 0.83 and 1.07 eV in PBEsol. Its other charges were started only there, and on another site its levels may differ. Of the seven sites that O has, only three were calculated.", "Aligned by the mean electrostatic potential, HSE06's valence-band top lies 0.66 eV below r²SCAN's, and its conduction-band bottom 0.57 eV above r²SCAN's, whose gap is 3.41 eV with the supercell's settings. Unless it is said below, a deep level stays put while those edges move, so its depth changes by that edge's shift.", "The formation energies and levels are from single points in our DFT code with r²SCAN, at the same k-point, on the structures that VASP relaxed: the perfect cell's and the defect's at charges of +4, +3, +2, +1, 0, −1 and −2. The elements' energies are our DFT code's too, as the chemical potentials are. The structures, the spins and the orbitals that decide which states count are VASP's. So are r²SCAN's own gap and band edges above.", "The level (+4/−2) takes more than one electron at once (negative U), and there the charge +3 lies 0.61 eV higher, +2 lies 0.63 eV higher, +1 lies 0.80 eV higher, 0 lies 0.72 eV higher and −1 lies 0.57 eV higher.", "At a charge of −2, it has 4 Ti at 1.95 to 2.05 Å, where O had 4 Ti at 1.96 to 2.23 Å. At a charge of +4, it has 3 O at 1.37 to 1.43 Å, where O had 4 Ti at 1.96 to 2.23 Å (of which 4 Ti are now 2.46 to 4.03 Å away), and lies 1.7 Å off the site, and 2 O atoms have moved 0.7 Å towards the defect's site.", "At a charge of +2 it or the atoms near it can rearrange, but the best such structure that was found misses being stable by 0.63 eV where it comes nearest: it has 2 O at 1.36 to 1.42 Å and 1 Ti at 2.12 Å, where O had 4 Ti at 1.96 to 2.23 Å (of which 3 Ti are now 2.37 to 3.71 Å away), and lies 1.5 Å off the site, and one O atom has moved 0.9 Å towards the defect's site.", "These energies put the crystal 27 meV per atom above its competing phases of other formulas, which is within the functional's error, so it is taken as level with them, which narrows the chemical potentials' range or fixes them.", "These numbers aren't settled, and are only for information. In mid-gap the formation energy came out at 0.57 eV.", "O₂ is taken as no richer than at 1000 K and 1 bar, and all else is at 0 K. With the Fermi level less than 2.17 eV above the valence-band top its energy is below zero, so it would form until it had pushed the Fermi level back."]}, "run_times": {"this_property": ["Our DFT code, r²SCAN single point (21 atoms, 36 k-points): 12 s on 4 vCPUs (Intel Xeon).", "Our DFT code, HSE06 single point with band energies (21 atoms, 25 k-points, bands at 5 k-points): 92 s on 16 vCPUs (Intel Xeon).", "Our DFT code, r²SCAN single point with band energies (21 atoms, 80 k-points, bands at 4 k-points): 22 s on 4 vCPUs (Intel Xeon).", "Our DFT code, r²SCAN DFPT Γ-point phonons, permittivity and Born charges with their ground state (21 atoms, 36 k-points, further k-points of its own for the field's response): 48 s on 16 vCPUs (AMD EPYC).", "pydefect, finite-size charge corrections, 28 runs: 2 to 4 s each on 4 vCPUs, summing to 76 s.", "Our DFT code, r²SCAN single point, 8 runs (63 atoms, 1 k-point): from 11 s to 67 s on 4 vCPUs (Intel Xeon), summing to 5.4 min.", "Its runs, timed or not, include those on the perfect crystal, and any on an element, but not those behind its hull of competing phases."]}}